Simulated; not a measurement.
{"formula": "KNa5I6", "space_group": "C2/m", "property": "Bader charges", "method": {"name": "r²SCAN+rVV10, with Bader's analysis of the density", "program": "our DFT code", "known_error": "In our tests on over 100 crystals, our DFT code's and VASP's mean charges of an element differed by 0.01 e in the median, and by about 0.3 e at most, in perchlorates, where our DFT code's match a calculation with all the electrons."}, "notes": ["A Bader charge is not an oxidation state: in a salt it's usually smaller, and in an alloy it also counts how the atoms share the space.", "Our own script averages the atoms' charges, and gives any maximum of the density on a bond between two like atoms of a non-metal or metalloid to those atoms.", "The values leave out spin–orbit coupling.", "The remaining notes are on the crystal's structure and ground state.", "The gap of a halide in r²SCAN+rVV10 is typically 25 to 35% too narrow, by our tests.", "With spin–orbit coupling a gap in r²SCAN+rVV10 is usually too narrow, so it needn't be nearer the real one than the gap without."], "values": {"mean_charges_e": {"K": 0.81, "Na": 0.87, "I": -0.86}, "mean_basin_volumes_Å3": {"K": 21.1, "Na": 10.4, "I": 56.6}}, "structure": {"cell": {"a": 7.971, "b": 13.807, "c": 7.961, "beta": 109.52}, "sites": [["K", "2a", 0, 0, 0], ["Na", "2d", 0, 0.5, 0.5], ["Na", "4g", 0, 0.3322, 0], ["Na", "4h", 0, 0.1635, 0.5], ["I", "4i", 0.2611, 0, 0.7399], ["I", "8j", 0.2396, 0.326, 0.743]], "relaxed_in": "r²SCAN+rVV10", "starting_structure": "a calculated one from the Alexandria database"}, "ground_state": {"method": "r²SCAN+rVV10", "program": "our DFT code", "energy_above_hull_meV_per_atom": 9, "magnetic_order": "none"}, "run_times": {"this_property": ["Our DFT code, r²SCAN+rVV10 single point with Bader charges (12 atoms, 96 k-points): 9 s on 16 vCPUs (Intel Xeon)."]}}